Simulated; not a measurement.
{"formula": "Mn3OF8", "space_group": "Cc", "property": "magnetic ground state among collinear orders", "method": {"name": "r²SCAN+U (U = 1.7 eV on Mn)", "program": "dft", "known_error": "On oxides and halides with a U in our tests, it told rightly whether a magnet has a net moment or is an antiferromagnet in 158 of 184, missed measured ordered moments by 0.3 μB on average, and gave an order to 10 of 11 that really have none. Its competing phases and elements may have used any of our builds. Put on one zero, their energies agreed within 0.13 meV per atom in nine of ten, but about one magnetic run in fifty ended in another state."}, "notes": ["The moments are spins alone, and a site's is that within a sphere whose radius is about 0.4 of its atom's shortest bond.", "A label such as Mn1 counts that element's sites, in the structure's order.", "In our tests on five chlorides and bromides, the gap in r²SCAN with a U was up to 1.5 eV too narrow. We have tested no fluoride, whose gap may be several eV too narrow."], "caution": "Some of these results are doubtful; see the notes after them.", "values": {"magnetic_order": "ferromagnetic", "kind_of_order_is_decided_in_this_method": true, "net_moment_μB_per_formula_unit": 11.0, "magnetisation_T": 0.9, "site_moments_μB": {"Mn1": 3.29, "Mn2": 2.59, "Mn3": 3.27, "O": -0.07, "F3": 0.05}, "list_of_orders": [{"order": "parallel spins", "energy_meV_per_magnetic_atom": 0}, {"order": "spins opposed in none of the Mn1–Mn2 pairs at 3.28 Å, all of the Mn2–Mn3 pairs at 3.61 Å, none of the Mn1–Mn3 pairs at 3.61 Å and all of the Mn1–Mn2 pairs at 3.62 Å", "energy_meV_per_magnetic_atom": 6.3}, {"order": "spins opposed in none of the Mn1–Mn2 pairs at 3.28 Å, none of the Mn2–Mn3 pairs at 3.61 Å, all of the Mn1–Mn3 pairs at 3.61 Å and none of the Mn1–Mn2 pairs at 3.62 Å", "energy_meV_per_magnetic_atom": 15.8}, {"order": "spins opposed in none of the Mn1–Mn2 pairs at 3.28 Å, none of the Mn2–Mn3 pairs at 3.61 Å, none of the Mn1–Mn3 pairs at 3.61 Å and all of the Mn1–Mn2 pairs at 3.62 Å", "energy_meV_per_magnetic_atom": 16.4}, {"order": "spins opposed in all of the Mn1–Mn2 pairs at 3.28 Å, all of the Mn2–Mn3 pairs at 3.61 Å, all of the Mn1–Mn3 pairs at 3.61 Å and all of the Mn1–Mn2 pairs at 3.62 Å", "energy_meV_per_magnetic_atom": 51}]}, "structure": {"cell": {"a": 8.558, "b": 4.969, "c": 13.345, "beta": 91.76}, "sites": [["Mn", "4a", 0, 0.0183, 0], ["Mn", "4a", 0.1625, 0.4559, 0.1554], ["Mn", "4a", 0.3282, 0.0352, 0.827], ["O", "4a", 0.1532, 0.1726, 0.0783], ["F", "4a", 0.0075, 0.3492, 0.2366], ["F", "4a", 0.0251, 0.3459, 0.5813], ["F", "4a", 0.1537, 0.0985, 0.4113], ["F", "4a", 0.1885, 0.2239, 0.7453], ["F", "4a", 0.3087, 0.2863, 0.2416], ["F", "4a", 0.329, 0.3908, 0.5849], ["F", "4a", 0.3515, 0.3452, 0.9121], ["F", "4a", 0.4646, 0.1476, 0.4077]], "relaxed_in": "r²SCAN+U (U = 1.7 eV on Mn)", "starting_structure": "a calculated one from the Materials Project"}, "ground_state": {"method": "r²SCAN+U", "program": "dft", "energy_above_hull_meV_per_atom": 53}, "notes_on_the_results": {"notes": ["By their coarse meshes of k-points, the list's energies can be several meV off.", "The pairs that F bridges at over 140° are Mn–F–Mn at 3.61 to 3.73 Å (141 to 147°).", "This is the lowest state found from 18 collinear starts. The list's distances and energies, per Mn, are from rougher runs with fewer k-points, on the structure relaxed from parallel spins. An order that turns over less often, as with two layers up and two down, or unevenly, as with one spin in four, lies closer to parallel spins, at +6.3 meV per Mn in the rougher runs, but isn't counted as the best other state. At least one more order whose period is longer than the shortest in its direction lies closer too, and isn't counted either. The list leaves out further states, from +16.1 up.", "The electrons with a U may settle in several states, and this is the lowest that a search found in this cell."]}}